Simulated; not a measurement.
{"formula": "Ti3Ta4Nb4", "space_group": "C2/m", "property": "Bader charges", "method": {"name": "r²SCAN, with Bader's analysis of the density", "program": "our DFT code", "known_error": "In our tests on over 100 crystals, our DFT code's and VASP's mean charges of an element differed by 0.01 e in the median, and by about 0.3 e at most, in perchlorates, where our DFT code's match a calculation with all the electrons."}, "notes": ["Sites are numbered by element in the order of the structure's list, and are given only where an element's atoms differ by 0.05 e or more.", "A Bader charge is not an oxidation state: in a salt it's usually smaller, and in an alloy it also counts how the atoms share the space.", "Our own script averages the atoms' charges, and gives any maximum of the density on a bond between two like atoms of a non-metal or metalloid to those atoms.", "Electrons between the atoms, as in an electride, count as an atom's unless the density has a maximum there.", "The values leave out spin–orbit coupling."], "structure": {"cell": {"a": 29.55, "b": 4.647, "c": 2.853, "beta": 93.62}, "sites": [["Ti", "2a", 0, 0, 0], ["Ti", "4i", 0.364, 0, 0.8769], ["Ta", "4i", 0.0909, 0, 0.6855], ["Ta", "4i", 0.2729, 0, 0.2068], ["Nb", "4i", 0.1816, 0, 0.4646], ["Nb", "4i", 0.4552, 0, 0.6114]], "relaxed_in": "r²SCAN", "starting_structure": "a calculated one from the Alexandria database"}, "values": {"mean_charges_e": {"Ti": 0.97, "Ta": -0.47, "Nb": -0.26}, "charges_of_unlike_sites_e": {"Ta1": -0.69, "Ta2": -0.24, "Nb1": -0.17, "Nb2": -0.36}, "mean_basin_volumes_Å3": {"Ti": 12.0, "Ta": 20.7, "Nb": 19.2}}, "ground_state": {"method": "r²SCAN", "program": "our DFT code", "energy_above_hull_meV_per_atom": 31, "magnetic_order": "none"}, "run_times": {"this_property": ["Our DFT code, r²SCAN single point with Bader charges (11 atoms, 480 k-points): 25 s on 16 vCPUs (AMD EPYC)."]}}